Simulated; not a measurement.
{"formula": "Cs2Pd3USe6", "space_group": "Fmmm", "property": "electric field gradients and quadrupole couplings", "method": {"name": "r²SCAN+rVV10", "program": "dft", "known_error": "In our tests on 74 crystals, none a known magnet or with a U, 83 quadrupole couplings lay typically 10% from the measured ones, but small ones can be far off, and in four salts with nearly degenerate d orbitals Fe's Mössbauer splittings were mostly 1.6 to 3 times too large."}, "notes": ["The gradients are for atoms at rest. Vzz is the tensor's principal value of largest size. A coupling is the size of eQVzz/h, for the isotope's tabulated quadrupole moment Q (Stone, IAEA, INDC(NDS)-0833, 2021). A site's number counts its element's sites in the structure's order.", "Spin–orbit coupling is left out, which can move the gradients at and beside U. In our tests it moved some heavy elements' by next to nothing, and Bi's in Bi₂Se₃ by over half.", "The gradients are those of the magnetic state, whose order, uneven filling of the orbitals or slight distortion can give a site a gradient or an asymmetry that the structure's symmetry forbids. Where it makes a site's atoms differ, the largest is given. An NQR line leaves out the hyperfine field of that order, which would split it.", "The remaining notes are on the crystal's structure and ground state.", "A partly filled 5f shell has several states in r²SCAN, and a calculation can end in one that is up to 0.1 eV per atom above the lowest, with another gap and another ranking of the magnetic orders.", "The ground state's moments on uranium are the spins alone, without the orbital moments that spin–orbit coupling brings. The real moments on uranium, and their order, may be quite different, or they may vanish.", "r²SCAN puts the filled 5f levels of uranium too high and the empty ones too low, so the real gap may be much wider than r²SCAN's.", "r²SCAN+rVV10 can choose the wrong magnetic order, or give one to a crystal that really has none."], "caution": "Some of these results are doubtful; see the notes after them.", "values": {"sites": {"Cs1": {"Vzz_1e21_V_per_m2": 2.17, "asymmetry": 0.82, "Vzz_axis": "along a", "isotope": "133Cs", "quadrupole_coupling_size_MHz": 0.18, "highest_NQR_line_MHz": 0.036}, "Cs2": {"Vzz_1e21_V_per_m2": 3.32, "asymmetry": 0.2, "Vzz_axis": "along b", "isotope": "133Cs", "quadrupole_coupling_size_MHz": 0.275, "highest_NQR_line_MHz": 0.059}, "Pd1": {"Vzz_1e21_V_per_m2": null}, "Pd2": {"Vzz_1e21_V_per_m2": null}, "U": {"Vzz_1e21_V_per_m2": null}, "Se1": {"Vzz_1e21_V_per_m2": -21.9, "asymmetry": 0.03}, "Se2": {"Vzz_1e21_V_per_m2": -22.9, "asymmetry": 0.09}}}, "structure": {"cell": {"a": 10.11, "b": 15.603, "c": 17.588}, "sites": [["Cs", "8f", 0.25, 0.25, 0.25], ["Cs", "8h", 0, 0.1969, 0], ["Pd", "8g", 0.3285, 0, 0], ["Pd", "16n", 0.1642, 0, 0.1591], ["U", "8i", 0, 0, 0.3326], ["Se", "16m", 0, 0.1077, 0.2002], ["Se", "32p", 0.1904, 0.11, 0.4001]], "relaxed_in": "r²SCAN+rVV10", "starting_structure": "a measured one from the Crystallography Open Database"}, "ground_state": {"method": "r²SCAN+rVV10", "program": "dft", "energy_above_hull_meV_per_atom": 0, "magnetic_order": "ferromagnetic", "kind_of_order_is_decided_in_this_method": false}, "notes_on_the_results": {"notes": ["In 10²¹ V/m², Vzz comes out as −4.89 (asymmetry 0.64) at Pd1 and −4.66 (asymmetry 0.71) at Pd2. That isn't given as a value, since it's what is left of large parts that cancel, on which our codes have disagreed.", "In 10²¹ V/m², Vzz comes out as −7.48 (asymmetry 0.60) at U. That isn't given as a value, since the f shell may be partly filled, and this calculation can't be relied on for which of its orbitals are filled.", "Where the asymmetry is near 1, Vzz's sign and axis say little.", "The remaining notes are on the crystal's structure and ground state.", "The magnetic order is undecided, since the lowest states are too close to rank with confidence.", "The gap depends on the order: in r²SCAN+rVV10 and on the same k-points, another state, with opposed spins and no net moment, has a gap that is 0.10 eV wider.", "The ground state's band edges weren't searched for again with spin–orbit coupling, so its gap with that may be too wide."]}, "run_times": {"this_property": ["r²SCAN+rVV10 single point with electric field gradients (24 atoms, 4×4×4 k-mesh, spin-polarised): 2.7 min on 16 vCPUs (AMD EPYC)."]}}